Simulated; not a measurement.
{"formula": "Zr3RhPt2Zn2Al", "space_group": "Amm2", "property": "optical response and colour of a metal", "method": {"name": "r²SCAN", "program": "dft", "known_error": "In our tests on 21 metals, its reflectance near 633 nm missed the measured one by 4 percentage points in the median, but by 19 to 28 in copper, TiN and AuAl₂, and in an earlier test by 38 in VN."}, "notes": ["The spectrum is that of independent particles, without local fields or spin–orbit coupling. The free electrons' damping isn't calculated, but taken as 0.1 eV. The transitions between bands are smeared by 0.1 eV, and their lifetimes, which would smooth peaks and dips, are left out.", "A reflectance is a flat surface's at normal incidence, and the colour is that of its mirror reflection in daylight. They and ε are means over polarisations. The film is free-standing and has that mean ε, and the sunlight is AM1.5G. The sphere is far smaller than the wavelength, and a value for a range is a mean over photon energy.", "The lowest plasmon is taken as the first energy at which ε₁ rises through zero with an ε₂ under 2, or under 5 if that zero is sharp. The strongest peak of energy loss can lie far higher. Over 8 eV ε₁ often grazes zero, so the plasmon can be many eV wide, and another zero could have counted. Its energy hasn't been tested against measurement."], "values": {"unscreened_plasma_energy_of_free_electrons_eV": 3.58, "least_unscreened_plasma_energy_over_polarisations_eV": 2.84, "polarisation_of_plasmon_and_onset": "along a", "lowest_plasmon_eV": 15.26, "interband_onset_eV": null, "reflectance_percent": {"450 nm": 49, "550 nm": 57, "633 nm": 53, "650 nm": 52}, "permittivity_at_633_nm": {"ε1": 8.8, "ε2": 25}, "interband_ε2": {"0.5 eV": 97, "0.75 eV": 44, "1 eV": 24, "1.25 eV": 17, "1.5 eV": 17, "2 eV": 26, "3 eV": 15, "5 eV": 9.5}, "colour_CIELAB": {"L*": 80, "a*": -3, "b*": 6, "C*": 7}, "sunlight_absorbed_by_an_opaque_piece_percent": 44, "daylight_through_a_10_nm_film_percent": 19, "width_of_hyperbolic_range_eV": 0.0, "absorption_of_a_small_sphere_in_water_um2_per_um3": {"400 to 700 nm": 13, "700 to 1350 nm": 6.3}, "mean_interband_ε2_from_800_to_2500_nm": 34}, "structure": {"cell": {"a": 3.519, "b": 12.474, "c": 7.094}, "sites": [["Zr", "2a", 0, 0, 0], ["Zr", "4d", 0, 0.2013, 0.4136], ["Rh", "2a", 0, 0, 0.6027], ["Pt", "4e", 0.5, 0.1635, 0.1142], ["Zn", "4e", 0.5, 0.1328, 0.7395], ["Al", "2b", 0.5, 0, 0.3544]], "relaxed_in": "r²SCAN", "starting_structure": "a calculated one from the Open Quantum Materials Database"}, "ground_state": {"method": "r²SCAN", "program": "dft", "energy_above_hull_meV_per_atom": 24, "magnetic_order": "none"}, "notes_on_the_results": {"notes": ["The free electrons' plasma energy is 3.58 eV (4.7 along a, 2.9 along b and 2.8 along c). The plasmon is given for light polarised along a, where the crystal conducts best. That polarisation's ε₁ first rises through zero at 1.49 eV, but with an ε₂ of 16 that is too damped to count as a plasmon. The lowest zero that is sharp, or has little loss, is the plasmon at 15.26 eV.", "Up to 8 eV, the mean ε₂ of the transitions between bands has a local peak of 27 at 2.1 eV. For light polarised along a, the ε₂ of the transitions between bands is already over 1 at 0.3 eV, the lowest energy that is looked at, so no onset is given. A clear window, in which it stays under 1 just above the plasmon, is looked for only where the plasmon lies under 5 eV.", "The absorption of a small sphere of it in water has no strong, clear peak between 0.5 and 5 eV, but rises to 52 μm² per μm³ by 5 eV. The sphere's plasmon needs ε₁ near −3.5 and a small ε₂.", "From 2.58 eV to 3.54 eV, ε₁ is negative for one polarisation and positive for another, and that is the widest of several such stretches. But to count as hyperbolic it has to be larger in size than ε₂ in both, and no such range is 0.05 eV wide. Within that stretch it comes nearest at 2.70 eV, where ε is 2.5 + 12i along a, −1.6 + 17i along b and −3.0 + 16i along c."]}, "run_times": {"this_property": ["r²SCAN single point with independent-particle optics (9 atoms, 396 k-points, 198-point k-mesh for the optics, 138 bands, k·p interpolation between the k-points): 2.0 min on 4 vCPUs (AMD EPYC)."]}}